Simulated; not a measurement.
{"formula": "Sc0.5Y0.5VO4", "space_group": "I4_1/amd", "property": "random alloy", "of": {"alloy": "Sc1-xYxVO4", "x": 0.5}, "method": {"name": "r²SCAN on a special quasirandom cell of 96 atoms, at 0 K and without the entropy of mixing; the gap is HSE06's without spin–orbit coupling, self-consistent on one k-point, plus what a dense mesh adds in the end members, and with degenerate band edges averaged", "program": "The DFT code, and icet 4.0 for the arrangement", "known_error": "In our tests on 35 oxides of early transition metals to which it gave over 4 eV, HSE06's gap was always wider than the measured one, mostly an edge of absorption, by 1.0 eV on average; in 15 alloys, mostly of tetrahedral semiconductors, its bowing was 0.2 eV off on average."}, "notes": ["A point with no name holds a band edge of an end member, and in the alloy may lie on a valley's slope.", "In our tests two codes' mixing energies differed by up to 1.3 meV per atom, which here would be 0.03 eV in the interaction parameter.", "The distances are means over each shared site's 8 nearest atoms.", "The formation energy is relative to hcp Sc (ferromagnetic in r²SCAN, unlike the real metal; the moments lower that metal by about 40 meV per Sc atom), hcp Y (ferromagnetic in r²SCAN, unlike the real metal; the moments lower that metal by about 40 meV per Y atom), bcc V and O₂ molecules.", "Coordinates of k are in the reciprocal axes of the conventional cell."], "caution": "Some of these results are doubtful; see the notes after them.", "values": {"band_gap_eV": 4.29, "band_gap_with_spin_orbit_eV": 4.29, "gap_type": null, "valence_top_at": "Γ", "conduction_bottom_at": "Γ", "gaps_to_the_conduction_edge_at_other_points_eV": {"near k = (0, 0, 0.19)": 4.45}, "bowing_at_this_x_eV": 0.13, "end_members_gaps_in_this_structure_eV": {"ScVO4": 4.16, "YVO4": 4.49}, "mixing_energy_meV_per_atom": 10.2, "interaction_parameter_eV_per_shared_site": 0.245, "formation_energy_eV_per_atom": -3.206, "density_g_per_cm3": 4.02, "volume_Å3_per_atom": 12.51, "volume_above_vegards_law_percent": 0.1, "mean_nearest_neighbour_distances_Å": {"Sc–O": 2.27, "Y–O": 2.35}}, "structure": {"origin_choice": 2, "cell": {"a": 6.959, "c": 6.201}, "sites": [[{"Sc": 0.5, "Y": 0.5}, "4a", 0, 0.75, 0.125], ["V", "4b", 0, 0.25, 0.375], ["O", "16h", 0, 0.0616, 0.1994]], "relaxed_in": "r²SCAN", "starting_structure": "one between the relaxed ScVO4 and YVO4, both begun in the structure of ScVO4, which is a measured one from the Crystallography Open Database"}, "ground_state": {"method": "r²SCAN", "program": "dft", "energy_above_hull_meV_per_atom": 10}, "notes_on_the_results": {"notes": ["The direct and indirect gaps are too close to tell which is the smaller.", "The structure is the supercell's average, in ScVO4's symmetry, and the atoms lie up to 0.14 Å from its sites. A learned potential took the relaxation's first steps, and DFT finished it."]}, "run_times": {"this_property": ["r²SCAN single point, 3 runs (12 atoms): from 6 s (4×4×4 k-mesh, spin-polarised) to 9 s (256 k-points) on 4 vCPUs, summing to 21 s.", "r²SCAN relaxation (12 atoms, 4×4×4 k-mesh, 6 steps): 10 s on 4 vCPUs (Intel Xeon Platinum 8259CL).", "r²SCAN single point with band energies, 2 runs (12 atoms, 4×4×4 k-mesh): 7 s (bands at 50 k-points) and 10 s (bands at 3 k-points) on 4 vCPUs.", "The learned potential PET-OMat, first guess at the structure, which DFT may not use (12 atoms): 8 s on 4 vCPUs (AMD EPYC).", "r²SCAN single point, 3 runs (12 atoms): from 5 s (4×4×4 k-mesh) to 10 s (4×4×4 k-mesh, spin-polarised) on 4 vCPUs (AMD EPYC), summing to 22 s.", "r²SCAN relaxation (12 atoms, 4×4×4 k-mesh, 6 steps): 11 s on 4 vCPUs (AMD EPYC).", "r²SCAN relaxation (96 atoms, 2×2×2 k-mesh, 4 steps): 41 s on 16 vCPUs (AMD EPYC).", "r²SCAN single point with band energies, 5 runs (12 atoms): from 3 s (2×2×2 k-mesh, bands at 2 k-points) to 7 s (4×4×4 k-mesh, bands at 60 k-points) on 4 vCPUs (AMD EPYC), summing to 25 s.", "r²SCAN single point with band energies (96 atoms, 1 k-point, bands at 5 k-points): 25 s on 16 vCPUs (AMD EPYC).", "The learned potential PET-MAD, relaxations of the shaken end members, with the choice of their supercell (96 atoms): 64 s on 4 vCPUs (AMD EPYC).", "HSE06 single point with band energies, 4 runs (12 atoms, bands at 2 k-points): from 9 s (32 k-points) to 14 s (2×2×2 k-mesh) on 16 vCPUs (AMD EPYC), summing to 46 s.", "icet and the learned potential PET-MAD, search for a special quasirandom structure, and its relaxation to start DFT from (96 atoms): 67 s on 4 vCPUs (AMD EPYC).", "r²SCAN+SOC single point with band energies, 2 runs (12 atoms, 2×2×2 k-mesh, bands at 2 k-points): 5 to 6 s each on 4 vCPUs (AMD EPYC).", "HSE06 single point with unfolded bands (96 atoms, 1 k-point, bands at 2 k-points): 9.1 min on 16 vCPUs (AMD EPYC).", "Together these used 3.2 vCPU-hours.", "Its runs, timed or not, include those on its pure end members."]}}